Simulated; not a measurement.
{"formula": "La3AlO6", "space_group": "Cmc2_1", "property": "point defect", "of": {"defect": "interstitial La"}, "method": {"name": "r²SCAN supercell at one k-point, searched from several starting structures in PBEsol, corrected for its size, and set against HSE06's band edges", "program": "VASP 6.6.1, with our DFT code for the band edges and the permittivity, and pydefect 0.10.1 for the correction", "known_error": "This sort of defect wasn't checked systematically, but donors' levels deeper than 0.1 eV were 0.4 eV from measured ones on average, and anion vacancies' 0.6 eV; formation energies were 0.5 eV off for Schottky and Frenkel pairs, nearly all in halides, and a like calculation of neutral oxygen vacancies was 0.8 eV off."}, "notes": ["Charges from +3 to −1 were calculated, in a supercell of 80 atoms whose images lie 10.9 Å apart. There, at one mean-value k-point, away from Γ, VASP relaxed 17 defect structures with PBEsol, and then, with r²SCAN, the best at each charge that the defect held. A relaxation stops, often at its first step in the second functional, once it is predicted to gain under 4 meV more in the first or 8 meV in the second, and that gain is counted. One that runs out of steps may have up to 50 meV left. The size correction (after Kumagai and Oba) uses a static permittivity of 16.1 to 18.8 by axis.", "The remaining notes are on the crystal's structure and ground state.", "The gap in r²SCAN is typically 20 to 30% too narrow, by our tests."], "caution": "Some of these results are doubtful; see the notes after them.", "structure": {"cell": {"a": 9.367, "b": 11.782, "c": 5.637}, "sites": [["La", "4a", 0, 0.1062, 0], ["La", "8b", 0.1929, 0.3924, 0.0357], ["Al", "4a", 0, 0.307, 0.5763], ["O", "4a", 0, 0.2875, 0.2642], ["O", "4a", 0, 0.4487, 0.6876], ["O", "8b", 0.147, 0.2418, 0.726], ["O", "8b", 0.159, 0.0107, 0.2715]], "relaxed_in": "r²SCAN", "starting_structure": "a calculated one from the Materials Project"}, "values": {"host_band_gap_eV": 5.8, "stable_charges": [3, 2, 1, 0, -1], "transition_levels": [{"charges": "+3/+2", "above_valence_band_eV": 4.18, "below_conduction_band_eV": 1.62}, {"charges": "+2/+1", "above_valence_band_eV": 4.58, "below_conduction_band_eV": 1.22}, {"charges": "+1/0", "above_valence_band_eV": 4.77, "below_conduction_band_eV": 1.03}, {"charges": "0/-1", "above_valence_band_eV": 5.5, "below_conduction_band_eV": 0.3}], "formation_energy_with_fermi_level_at_valence_band_top_eV": {"+3": -7.44, "+2": -3.26, "+1": 1.32, "0": 6.09, "-1": 11.59}, "formation_energy_with_fermi_level_in_mid_gap_eV": 1.26, "growth_for_these_energies": {"favours_the_defect": "most", "chemical_potentials_from_elements_at_0_K_eV": {"La": -0.76}, "in_equilibrium_with": ["the phases into which the crystal would decompose, in its place", "solid La₂O₃ from the Materials Project", "solid LaAlO₃ from the Materials Project", "solid LaAl₂ from the Materials Project"]}, "opposite_growth": {"chemical_potentials_from_elements_at_0_K_eV": {"La": -7.56}, "in_equilibrium_with": ["the phases into which the crystal would decompose, in its place", "O₂ gas at 1000 K and 1 bar", "solid La₂O₃ from the Materials Project"], "adds_to_formation_energy_eV": 6.8}, "unpaired_electrons": {"+3": 0, "+2": 1, "+1": 0, "0": 1, "-1": 0}, "capture_of_a_carrier": {"charge_before": 2, "captures": "hole", "zero_phonon_line_eV": 4.18, "relaxation_energy_eV": 0.88, "mean_phonon_energy_meV": 52, "huang_rhys_factor": 16.7, "classical_barrier_to_nonradiative_capture_eV": 3.12, "emission_peak_if_radiative_eV": 3.3, "emission_width_at_300_K_eV": 0.58}}, "ground_state": {"method": "r²SCAN", "program": "our DFT code", "energy_above_hull_meV_per_atom": 23, "magnetic_order": "none"}, "notes_on_the_results": {"notes": ["Aligned by the mean electrostatic potential, HSE06's valence-band top lies 0.68 eV below r²SCAN's, and its conduction-band bottom 0.38 eV above r²SCAN's, whose gap is 4.73 eV with the supercell's settings. Unless it is said below, a deep level stays put while those edges move, so its depth changes by that edge's shift.", "At a charge of +3, it has 7 O at 2.36 to 2.55 Å and 1 Al at 2.69 Å, and 2 La atoms have moved 0.7 to 0.9 Å away from it. At a charge of +2, with one unpaired electron and 67% of the atoms' spin on two La, it has 7 O at 2.40 to 2.68 Å and 1 Al at 2.68 Å, and one La atom has moved 0.9 Å away from it. At a charge of +1, it has 6 O at 2.17 to 2.59 Å, and one Al atom has moved 1.3 Å away from it. At a charge of 0, with one unpaired electron and 77% of the atoms' spin on three La, it has 6 O at 2.23 to 2.61 Å, and one Al atom has moved 1.3 Å away from it. At a charge of −1, it has 7 O at 2.43 to 2.53 Å and 1 Al at 2.64 Å.", "These energies put the crystal 23 meV per atom above its competing phases of other formulas, which is within the functional's error, so it is taken as level with them, which narrows the chemical potentials' range or fixes them. From its element at 0 K, whatever else that would form, it costs 0.76 eV less.", "At a charge of +2 the defect can capture a hole from the valence-band top, which frees 4.18 eV. The atoms then move, by 3.9 amu^½ Å in mass-weighted distance, and give 0.88 eV to phonons, so the emission peaks at 3.30 eV. Of that relaxation, 0.38 eV is the correction for the cell's size, mostly for the ions' polarisation beyond it. The motion and its forces are only those within the cell. By the forces that set off that motion, the phonons' mean energy is 52 meV, and so the Huang–Rhys factor is 17. That makes the band 0.50 eV wide at half its height in the cold, and 0.58 eV at 300 K. The two states' parabolas cross 3.1 eV up, which is the classical barrier to capture without light. Any error in HSE06's gap passes into these energies. Stiff modes rule the phonons' mean energy, so the Huang–Rhys factor is a lower bound. The hole is taken from its band's edge, though by this method it first traps itself in this crystal, by at least 0.56 eV, which would lower the zero-phonon line by as much. In our tests in GaN, this method's emission peaks were 0.15 to 0.9 eV too low.", "At a charge of −1 at least one starting structure didn't settle, or rearranged the whole cell, and is left out. Where La has a partly filled d or f shell, its levels are less sure, since r²SCAN misplaces such a shell. Much of the conduction-band bottom lies on La, whose 4f levels r²SCAN misplaces, so the defect's levels are less sure than usual.", "O₂ is taken as no richer than at 1000 K and 1 bar, and all else is at 0 K. With the Fermi level less than 2.48 eV above the valence-band top its energy is below zero, so it would form until it had pushed the Fermi level back.", "The size correction reaches 1.8 eV, so the energy at a charge of +3 is less sure. The level (0/−1) lies inside r²SCAN's own conduction band, and would leave the gap if it moved with that edge to HSE06's. The charge +1 is stable by only 0.10 eV, which is within this method's error, so it may not be stable at all. Each charge's spin was chosen at a k-point that splits degenerate levels, and in PBEsol unless another came close there, so a higher one may be the true one. Only its likeliest places were calculated, so a lower one may have been missed. Only the nearest neighbours are listed, so longer bonds may be left out. HSE06 often makes so wide a gap too narrow, by a few tenths of an eV or, in the widest, by over 2 eV, so levels may lie further from one edge or both than is given, and one just inside the true gap may be missed. The edges' error also passes into the formation energies of charged states, and of those with a shallow or localised carrier."]}, "run_times": {"this_property": ["Our DFT code, r²SCAN single point (20 atoms, 32 k-points): 15 s on 4 vCPUs (AMD EPYC).", "Our DFT code, HSE06 single point (20 atoms, 16 k-points): 80 s on 16 vCPUs (AMD EPYC).", "Our DFT code, r²SCAN single point with band energies (20 atoms, 54 k-points, bands at 4 k-points): 22 s on 4 vCPUs (AMD EPYC).", "Our DFT code, r²SCAN DFPT Γ-point phonons, permittivity and Born charges with their ground state (20 atoms, 32 k-points, further k-points of its own for the field's response): 48 s on 16 vCPUs (AMD EPYC).", "pydefect, finite-size charge corrections, 19 runs: 2 to 4 s each on 4 vCPUs, summing to 48 s.", "Its runs, timed or not, include those on the perfect crystal, and any on an element, but not those behind its hull of competing phases."]}}